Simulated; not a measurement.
{"formula": "C12H16OSi", "space_group": "P2_1", "property": "spin–orbit splittings at the band edges", "method": {"name": "r²SCAN with spin–orbit coupling", "program": "dft", "known_error": "In our tests on 11 semiconductors with no atom heavier than tellurium, r²SCAN's split-off energies were typically 5% under the measured ones (in Carrier and Wei, arXiv:cond-mat/0403409), while its gaps are usually too narrow, and its spin splittings have had only one test against measurement (Sakano et al., arXiv:1205.3005)."}, "notes": ["The bands, and so the gap, were made self-consistent with spin–orbit coupling, with no atom moved.", "Coordinates of k are in the reciprocal axes of the conventional cell.", "The remaining notes are on the crystal's structure and ground state.", "In a crystal of molecules, the gap in r²SCAN+rVV10 was typically 35 to 45% narrower than by G₀W₀ in our tests."], "values": {"r²SCAN_gap_without_the_coupling_eV": 2.97, "r²SCAN_gap_with_the_coupling_eV": 2.97, "valence_top_at": "near k = (0.08, 0, 0.25)", "conduction_bottom_at": "Γ", "valence_spin_splitting_meV": 0, "valence_spin_splitting_coefficient_α_eV_Å": "under 0.05", "conduction_spin_splitting_meV": 0, "conduction_spin_splitting_coefficient_α_eV_Å": "under 0.05"}, "structure": {"cell": {"a": 5.914, "b": 7.327, "c": 12.732, "beta": 101.99}, "sites": [["H", "2a", -0.0026, 0, 0.12], ["H", "2a", -0.0069, 0.4492, 0.6976], ["H", "2a", -0.021, 0.7503, 0.6471], ["H", "2a", 0.0012, 0.8832, 0.5338], ["H", "2a", 0.1129, 0.6588, 0.5458], ["H", "2a", 0.1877, 0.3333, 0.0291], ["H", "2a", 0.1744, 0.226, 0.6159], ["H", "2a", 0.2774, 0.2359, 0.2182], ["H", "2a", 0.3157, 0.5465, 0.402], ["H", "2a", 0.3557, 0.0343, 0.0238], ["H", "2a", 0.2966, 0.6802, 0.2223], ["H", "2a", 0.2883, 0.7233, 0.0197], ["H", "2a", 0.4333, 0.3755, 0.4954], ["H", "2a", 0.4212, 0.071, 0.3105], ["H", "2a", 0.4092, 0.0763, 0.5127], ["H", "2a", 0.4636, 0.6303, 0.8013], ["Si", "2a", 0.3777, 0.8692, 0.6622], ["C", "2a", 0.0937, 0.3776, 0.8638], ["C", "2a", 0.0888, 0.3467, 0.7505], ["C", "2a", 0.0897, 0.7821, 0.5908], ["C", "2a", 0.1994, 0.2818, 0.9505], ["C", "2a", 0.1917, 0.2159, 0.7024], ["C", "2a", 0.2341, -0.0019, 0.8516], ["C", "2a", 0.3428, 0.1106, 0.9492], ["C", "2a", 0.3392, 0.0604, 0.7584], ["C", "2a", 0.4349, 0.6421, 0.1826], ["C", "2a", 0.4468, 0.185, 0.2588], ["C", "2a", 0.4756, 0.4767, 0.4395], ["C", "2a", 0.4305, 0.6656, 0.0778], ["O", "2a", 0.0885, 0.8809, 0.8489]], "relaxed_in": "r²SCAN+rVV10", "starting_structure": "a measured one from the Crystallography Open Database"}, "ground_state": {"method": "r²SCAN+rVV10", "program": "dft", "energy_above_hull_meV_per_atom": 248, "magnetic_order": "none"}, "notes_on_the_results": {"notes": ["Without the coupling, neither edge is a threefold level that lies clear of the other bands, so no split-off energy is given.", "Spins at the valence edge: the band's two branches lie within 1 meV of each other. Near the zone-boundary point k = (0, 0, 0.5) they have no splitting that is linear in k, or one with a coefficient under 0.05 eV Å.", "Spins at the conduction edge: the band's two branches lie within 1 meV of each other. Near Γ they have no splitting that is linear in k, or one with a coefficient under 0.05 eV Å.", "The remaining notes are on the crystal's structure and ground state.", "Its volume ends 7% smaller than in the measured structure from which it began. The calculation leaves out thermal and zero-point expansion."]}, "run_times": {"this_property": ["r²SCAN single point, 2 runs (60 atoms): 13 s (24 k-points) and 21 s (72 k-points) on 16 vCPUs (Intel Xeon).", "r²SCAN single point with band energies, 2 runs (60 atoms, 24 k-points): 20 s (bands at 13 k-points) and 28 s (bands at 54 k-points) on 16 vCPUs (Intel Xeon).", "r²SCAN+SOC single point with band energies (60 atoms, 24 k-points, with a search for the band edges over many further k-points): 2.6 min on 16 vCPUs (Intel Xeon).", "Together these used 63 vCPU-minutes."]}}